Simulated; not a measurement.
{"formula": "Ca3BiO3Cl3", "space_group": "Pnma", "property": "electronic permittivity and Born charges", "method": {"name": "HSE06 perturbation theory, with the ions held, on the structure from r²SCAN", "program": "dft", "known_error": "In our tests of HSE06 on 19 crystals without moments, the electronic permittivity was typically 2% from the measured one, and at worst 35% too low."}, "notes": ["The indices and the reflectance, at normal incidence, hold well below the gap and above the vibrations, and the polarisability is by Clausius and Mossotti's relation. A single permittivity is a mean over directions, and the single index and the reflectance follow from the mean electronic permittivity. The principal indices are listed lowest first, and the birefringence is their spread.", "Tensors have x along a and y in the plane of a and b, and a Born tensor is that of the atom at its site's listed position, with a row for each direction of the field. An element's sites are numbered in the structure's order.", "The structure's stability wasn't tested in HSE06.", "The values leave out spin–orbit coupling.", "The remaining notes are on the crystal's structure and ground state.", "With spin–orbit coupling a gap in r²SCAN is usually too narrow, so it needn't be nearer the real one than the gap without."], "caution": "The crystal's structure or ground state is in some doubt; see the notes after the results.", "structure": {"cell": {"a": 6.43, "b": 10.67, "c": 11.619}, "sites": [["Ca", "4c", 0.1445, 0.25, -0.0015], ["Ca", "8d", 0.1386, 0.0764, 0.6154], ["Bi", "4c", 0.111, 0.25, 0.3729], ["O", "4c", 0.2908, 0.25, 0.523], ["O", "8d", 0.0812, 0.6176, 0.5477], ["Cl", "4c", 0.345, 0.25, 0.7914], ["Cl", "8d", 0.0413, 0.5277, 0.8441]], "relaxed_in": "r²SCAN", "starting_structure": "a calculated one from the Materials Cloud three-dimensional crystals database, as copied in the data set Massive Atomic Diversity"}, "values": {"electronic_permittivity": 3.31, "refractive_index": 1.82, "principal_refractive_indices": [1.802, 1.823, 1.834], "birefringence": 0.033, "reflectance_below_the_gap": 0.084, "electronic_polarisability_Å3_per_formula_unit": 20.7, "electronic_permittivity_tensor": [[3.32, 0, 0], [0, 3.36, 0], [0, 0, 3.25]], "born_charges_e": [{"site": "Ca1", "mean": 2.5, "tensor": [[3.17, 0, 0.03], [0, 2.09, 0], [-0.12, 0, 2.22]]}, {"site": "Ca2", "mean": 2.45, "tensor": [[2.13, 0.01, 0.17], [-0.11, 2.83, -0.14], [0.08, -0.22, 2.39]]}, {"site": "Bi", "mean": 2.93, "tensor": [[3.03, 0, -0.05], [0, 3.23, 0], [-0.04, 0, 2.54]]}, {"site": "O1", "mean": -2.14, "tensor": [[-2.33, 0, -0.62], [0, -1.77, 0], [-0.29, 0, -2.32]]}, {"site": "O2", "mean": -2.1, "tensor": [[-2.06, 0.47, 0.35], [0.55, -2.54, -0.42], [0.1, -0.12, -1.7]]}, {"site": "Cl1", "mean": -1.23, "tensor": [[-1.19, 0, -0.16], [0, -1.22, 0], [-0.11, 0, -1.29]]}, {"site": "Cl2", "mean": -1.37, "tensor": [[-1.4, -0.2, 0.05], [-0.19, -1.45, -0.02], [-0.02, -0.02, -1.27]]}]}, "ground_state": {"method": "r²SCAN", "program": "dft", "energy_above_hull_meV_per_atom": 0, "magnetic_order": "none"}, "notes_on_the_results": {"notes": ["The remaining notes are on the crystal's structure and ground state.", "The ground state's band edges weren't searched for again with spin–orbit coupling, so its gap with that may be too wide.", "Without spin–orbit coupling, a wide gap in r²SCAN of an oxide of Bi is typically within about 10% of the measured edge of absorption."]}, "run_times": {"this_property": ["HSE06 single point (40 atoms, 4 k-points): 52 s on 16 vCPUs (Intel Xeon).", "HSE06 DFPT permittivity and Born charges with their ground state (40 atoms, 4 k-points, further k-points of its own for the field's response): 2.4 min on 32 vCPUs (Intel Xeon).", "Together these used 90 vCPU-minutes."]}}